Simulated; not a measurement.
{"formula": "Nd3Ni13B2", "space_group": "P6/mmm", "property": "relaxed structure and ground state", "method": {"name": "r²SCAN0", "program": "our DFT code", "in_general": "The crystal is relaxed with density functional theory in our DFT code, a plane-wave PAW code, using r²SCAN0, a hybrid of r²SCAN with a quarter of exact exchange, with spin. DFT starts from a learned potential's guess (PET-MAD or PET-OMat) where that lies near the starting structure, and from the starting structure too where the guess goes far. A few collinear magnetic orders are tried wherever a moment survives, and the relaxation keeps the starting symmetry unless such an order lowers it. All this is at 0 K, for perfectly ordered crystals, without zero-point energy, spin–orbit coupling, a Hubbard U or long-range dispersion forces. Here r²SCAN relaxes each crystal first and searches its magnetic orders. r²SCAN0 then relaxes it again on a coarser k-mesh, and its energy is corrected to the usual mesh by the change that r²SCAN shows between the two. In HSE06, where we tested it, that leaves an error of about 2 meV per atom in an insulator, and up to 20 in a metal. Where both functionals give a crystal no moments and a gap of over 0.15 eV, and r²SCAN shows that the coarser mesh displaces its structure, that is corrected in the same way.", "caveats": ["Elemental Ni's magnetic order and energy are in doubt, since its d orbitals have several states. In our tests in HSE06, a ferromagnet of lower symmetry lay 0.05 eV per atom below the cubic one that was compared.", "In a magnetic alloy or element, r²SCAN0 has several states of the d orbitals, and one of lower symmetry may lie below this one. In our tests in HSE06 one did in four of eight such metals, by 0.04 to 0.21 eV per atom. Opposed spins can themselves lower the symmetry and reach such a state, so the difference between the two orders may be off by as much.", "Holding 4f in the core can leave false steps in formation energy against La and Lu, which keep it in the valence. We haven't measured them in r²SCAN0. A frozen 4f shell overstates the lanthanides' contraction. In our r²SCAN tests against measured cells, insulators' volumes were typically 2% too large with Pr or Nd and 1 to 2% too small with Dy to Tm, against 0.5% too large with Y, La or Lu.", "Our PAW files hold the 4f electrons of Nd in the core, as those of a trivalent ion, so its 4f moments and levels are left out unless a method treats that shell by name."]}, "notes": ["Nd is calculated as trivalent, with its 4f electrons held in the core, so their moment and levels are left out. Its PAW file is pslibrary's, regenerated by Quantum ESPRESSO 7.5's atomic code with an added f projector that was set by agreement with VASP.", "Holding 4f in the core can leave false steps in formation energy against La and Lu, which keep it in the valence. We haven't measured them in r²SCAN0. A frozen 4f shell overstates the lanthanides' contraction. In our r²SCAN tests against measured cells, insulators' volumes were typically 2% too large with Pr or Nd and 1 to 2% too small with Dy to Tm, against 0.5% too large with Y, La or Lu.", "In a magnetic alloy or element, r²SCAN0 has several states of the d orbitals, and one of lower symmetry may lie below this one. In our tests in HSE06 one did in four of eight such metals, by 0.04 to 0.21 eV per atom. Opposed spins can themselves lower the symmetry and reach such a state, so the difference between the two orders may be off by as much.", "r²SCAN0 began from r²SCAN's result, and ran on a coarser k-mesh. Its energy is corrected to the usual mesh by the change that r²SCAN shows between the two, which in a metal leaves it uncertain by 5 to 20 meV per atom.", "Elemental Ni's magnetic order and energy are in doubt, since its d orbitals have several states. In our tests in HSE06, a ferromagnet of lower symmetry lay 0.05 eV per atom below the cubic one that was compared."], "caution": "Some of these results are doubtful; see the notes after them.", "structure": {"cell": {"a": 5.106, "c": 10.717}, "sites": [["Nd", "1a", 0, 0, 0], ["Nd", "2e", 0, 0, 0.321], ["Ni", "3g", 0.5, 0, 0.5], ["Ni", "4h", "1/3", "2/3", 0.3206], ["Ni", "6i", 0.5, 0, 0.1285], ["B", "2c", "1/3", "2/3", 0]], "relaxed_in": "r²SCAN0", "starting_structure": "a measured one from the Crystallography Open Database", "before_relaxation": {"space_group": "P6/mmm", "cell": {"a": 5.005, "c": 10.904}, "sites": [["Nd", "1a", 0, 0, 0], ["Nd", "2e", 0, 0, 0.328], ["Ni", "3g", 0.5, 0, 0.5], ["Ni", "4h", "1/3", "2/3", 0.323], ["Ni", "6i", 0.5, 0, 0.134], ["B", "2c", "1/3", "2/3", 0]]}}, "values": {"volume_Å3_per_atom": 13.44, "density_g_per_cm3": 8.36, "formation_energy_eV_per_atom": -0.296, "band_gap_eV": 0.0, "magnetic_order_without_4f_moments": "ferrimagnetic", "net_spin_moment_without_4f_moments_μB_per_formula_unit": 0.36, "largest_atomic_spin_moment_without_4f_moments_μB": 1.21}, "measured": ["Measured at an unlisted temperature: a = 5.005 Å and c = 10.904 Å (Dopovidi Akademii Nauk Ukrains'koi RSR, Seriya A: Fiziko-Matematichni Ta Tekhnichni Nauki 43, 87, 1981; COD 1510785). The relaxed volume is 2.3% larger. In the measured cell, the relaxed fractional coordinates put every atom within 0.08 Å of its measured place. One Nd atom's 2 nearest Nd in the measured crystal lie at a mean of 3.58 Å, and in the relaxed one the same atoms lie at a mean of 3.44 Å. Either the calculation or the measurement may be at fault, since published coordinates are often much less sure than the cell."], "notes_on_the_results": {"notes": ["Relaxed Nd₃Ni₁₃B₂: space group P6/mmm, 18 atoms in the primitive cell, 13.44 Å³ per atom, 8.36 g/cm³", "Neighbours: Nd1 has 12 Ni at 2.90 Å, 6 B at 2.95 Å and 2 Nd at 3.44 Å. Nd2 has 18 Ni (6 at 2.95, 6 at 3.19 and 6 at 3.28 Å) and 2 Nd at 3.44 and 3.84 Å. Ni1 has 8 Ni (4 at 2.42 and 4 at 2.55 Å) and 4 Nd at 3.19 Å [icosahedron]. Ni2 has 9 Ni (3 at 2.42, 3 at 2.53 and 3 at 2.95 Å) and 3 Nd at 2.95 Å. Ni3 has 2 B at 2.02 Å (94° apart), 7 Ni (2 at 2.53, 4 at 2.55 and 1 at 2.76 Å) and 4 Nd (2 at 2.90 and 2 at 3.28 Å). B has 6 Ni at 2.02 Å and 3 Nd at 2.95 Å [BNi₆Nd₃ tricapped trigonal prism].", "Formation energy: −0.296 eV per atom, from double hcp Nd (space group P6_3/mmc), fcc Ni (space group Fm-3m, antiferromagnetic in the lowest state that our search found in r²SCAN0, unlike the real metal) and α-rhombohedral B (space group R-3m).", "Magnetism: ferrimagnetic, with a net moment of 0.36 μB per formula unit (μ₀M = 0.017 T). Spins are parallel out to 2.55 Å, and opposed in all of the Ni3–Ni3 pairs at 2.76 Å and in none of the Ni2–Ni2 pairs at 2.95 Å. The moments within atomic spheres, whose radii are about 0.4 of each atom's shortest bond and so grow with it, are Nd2 ±0.25; Ni1 ±0.77; Ni2 1.21 and −1.06; Ni3 ±0.63 μB. Nd's 4f moment is left out, since its 4f electrons are held in the core. r²SCAN searched the magnetic orders from 22 collinear starts, and its best with opposed spins was then relaxed in r²SCAN0, as were parallel spins. In r²SCAN0 it lies 361 meV per magnetic atom below them, give or take 120 on these k-meshes. In r²SCAN itself, the best order with opposed spins lies 2.6 meV per magnetic atom below parallel spins.", "This order shifts atoms by up to 0.01 Å, which is averaged out in the structure above.", "r²SCAN had relaxed the crystal to 13.00 Å³ per atom.", "Band gap (r²SCAN0): none, so it is a metal."]}, "run_times": {"this_calculation": ["The learned potential PET-OMat, first guess at the structure, which DFT may not use (18 atoms): 7 s on 4 vCPUs (AMD EPYC).", "Our DFT code, r²SCAN single point, 12 runs: from 9 s (18 atoms, 196 k-points, light settings) to 43 s (18 atoms, 196 k-points, spin-polarised, light settings) on 4 vCPUs, summing to 4.5 min.", "Our DFT code, r²SCAN single point, 12 runs (spin-polarised): from 10 s (18 atoms, 196 k-points, light settings) to 69 s (36 atoms, 300 k-points) on 16 vCPUs, summing to 6.0 min.", "Our DFT code, r²SCAN relaxation (18 atoms, 256 k-points, spin-polarised, 4 steps): 13 s on 16 vCPUs (AMD EPYC).", "Our DFT code, r²SCAN single point, 11 runs (spin-polarised, light settings): from 25 s (36 atoms, 98 k-points) to 10 min (18 atoms, 196 k-points) on 16 vCPUs, summing to 23 min.", "Our DFT code, r²SCAN0 single point, 4 runs (spin-polarised): from 6.5 min (18 atoms, 50 k-points) to 43 min (36 atoms, 25 k-points) on 32 vCPUs, summing to 82 min.", "Our DFT code, r²SCAN0 relaxation, 2 runs (spin-polarised): 15 min (18 atoms, 50 k-points, 6 steps) and 56 min (36 atoms, 25 k-points, 7 steps) on 32 vCPUs.", "Together these used 90 vCPU-hours."]}}